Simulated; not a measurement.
{"formula": "YRhZn11", "space_group": "C2/m", "property": "optical response and colour of a metal", "method": {"name": "r²SCAN", "program": "dft", "known_error": "In our tests on 21 metals, its reflectance near 633 nm missed the measured one by 4 percentage points in the median, but by 19 to 28 in copper, TiN and AuAl₂, and in an earlier test by 38 in VN."}, "notes": ["The spectrum is that of independent particles, without local fields or spin–orbit coupling. The free electrons' damping isn't calculated, but taken as 0.1 eV. The transitions between bands are smeared by 0.1 eV, and their lifetimes, which would smooth peaks and dips, are left out.", "A reflectance is a flat surface's at normal incidence, and the colour is that of its mirror reflection in daylight. They and ε are means over polarisations. The film is free-standing and has that mean ε, and the sunlight is AM1.5G. The sphere is far smaller than the wavelength, and a value for a range is a mean over photon energy. The dip is the lowest clear local minimum from 390 to 750 nm, and its place is only rough.", "The lowest plasmon is taken as the first energy at which ε₁ rises through zero with an ε₂ under 2, or under 5 if that zero is sharp. The strongest peak of energy loss can lie far higher. Over 8 eV ε₁ often grazes zero, so the plasmon can be many eV wide, and another zero could have counted. Its energy hasn't been tested against measurement."], "values": {"unscreened_plasma_energy_of_free_electrons_eV": 4.49, "least_unscreened_plasma_energy_over_polarisations_eV": 4.09, "polarisation_of_plasmon_and_onset": "in the direction in which the crystal conducts best", "lowest_plasmon_eV": 12.87, "interband_onset_eV": null, "reflectance_percent": {"450 nm": 54, "550 nm": 56, "633 nm": 64, "650 nm": 65}, "permittivity_at_633_nm": {"ε1": -9.3, "ε2": 18}, "dip_in_reflectance": {"wavelength_nm": 430, "reflectance_percent": 54}, "interband_ε2": {"0.5 eV": 140, "0.75 eV": 69, "1 eV": 45, "1.25 eV": 35, "1.5 eV": 28, "2 eV": 17, "3 eV": 17, "5 eV": 6.4}, "plasmonic_quality_−ε1/ε2_at_633_nm": 0.52, "colour_CIELAB": {"L*": 81, "a*": 3, "b*": 3, "C*": 5}, "sunlight_absorbed_by_an_opaque_piece_percent": 33, "daylight_through_a_10_nm_film_percent": 25, "width_of_hyperbolic_range_eV": 0.0, "absorption_of_a_small_sphere_in_water_um2_per_um3": {"400 to 700 nm": 15, "700 to 1350 nm": 3.8}, "mean_interband_ε2_from_800_to_2500_nm": 55}, "structure": {"cell": {"a": 5.072, "b": 12.521, "c": 6.67, "beta": 111.56}, "sites": [["Y", "2a", 0, 0, 0], ["Rh", "2c", 0, 0, 0.5], ["Zn", "2d", 0, 0.5, 0.5], ["Zn", "4e", 0.25, 0.25, 0], ["Zn", "8j", 0.1093, 0.3906, 0.2177], ["Zn", "8j", 0.1592, 0.1747, 0.356]], "relaxed_in": "r²SCAN", "starting_structure": "a calculated one from the Alexandria database"}, "ground_state": {"method": "r²SCAN", "program": "dft", "energy_above_hull_meV_per_atom": 32, "magnetic_order": "none"}, "notes_on_the_results": {"notes": ["The free electrons' plasma energy is 4.49 eV (4.9 at 8° from a, 4.4 nearly perpendicular to the ab plane and 4.1 along b). The plasmon is given for light polarised in the direction in which the crystal conducts best. With the transitions between bands, the lowest plasmon lies at 12.87 eV, where that polarisation's ε₁ rises through zero and ε₂, with the free electrons' part, is 0.93.", "For light polarised in the direction in which the crystal conducts best, the ε₂ of the transitions between bands is already over 1 at 0.3 eV, the lowest energy that is looked at, so no onset is given. A clear window, in which it stays under 1 just above the plasmon, is looked for only where the plasmon lies under 5 eV.", "At 633 nm, depending on the polarisation, the reflectance runs from 62 to 65%, a contrast of 3 points.", "The absorption of a small sphere of it in water has no strong, clear peak between 0.5 and 5 eV, but rises to 73 μm² per μm³ by 5 eV. The sphere's plasmon needs ε₁ near −3.5 and a small ε₂.", "From 2.77 eV to 3.04 eV, ε₁ is negative for one polarisation and positive for another. But to count as hyperbolic it has to be larger in size than ε₂ in both, and no such range is 0.05 eV wide. Within that stretch it comes nearest at 2.92 eV, where ε is −4.8 + 16i at 23° from a and 0.90 + 17i along b."]}, "run_times": {"this_property": ["r²SCAN single point with independent-particle optics (13 atoms, 375 k-points, 152 bands, k·p interpolation between the k-points): 70 s on 16 vCPUs (AMD EPYC)."]}}